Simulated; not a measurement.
{"material": "amorphous Zn₇₇In₁₃W₁₀ oxide", "family": "amorphous oxide semiconductors", "design": {"base": "Zn", "second": "In", "second_percent": 13, "third": "W", "third_percent": 10, "fourth": null, "fourth_percent": 0}, "nominal_atomic_percent": {"In": 5.74, "O": 55.85, "W": 4.42, "Zn": 34.0}, "method": "One cell of this glass, which learned potentials quenched from the melt and DFT then relaxed. One cell's values scatter about the glass's. Springs kept the hot anions from pairing. So fast a quench leaves more disorder than a real glass has, and the composition may really crystallise or unmix. VASP then calculated the cells in r²SCAN+rVV10 at one k-point, without spin. A cell counts as relaxed if no force is over 0.15 eV/Å. A learned potential proposes how the ions follow a strain or a field, and directions in which it slides are pinned. That can leave one cell's modulus a fifth too high. The moduli are Voigt's averages, an upper bound. Neighbours are counted within 1.32 times the cation's usual distance to its three nearest anions, and their means are over the cations. The mean bond length averages each kind of bond's median. The formation energy is from the elements' crystals and molecules, whose runs had their own cutoff and k-meshes, with no correction. The electrons' responses are plain r²SCAN's. The spectrum is of independent electrons on a finer mesh, with the empty bands raised by HSE06's shift. Tauc's line is fitted where α is 30,000 to 200,000 per cm, and no gap is given where it ends well below the cells' lowest transitions. The index is at 633 nm, from ε∞ in a finite field, with that spectrum's dispersion.", "check_against_measurements": {"summary": "Against measurements on dense films and bulk glasses of oxides and oxynitrides, this method's mean error, and its root-mean-square error in a change, were: density 1% low and 5% (45 cases); Young's modulus 18% low and 21% (29 cases); index 1% high and 3% (34 cases); dielectric constant κ 3% low and 37% (76 cases); Tauc gap 13% low and 23% (31 cases, and 1 with no value). Over amorphous materials of all sorts, they were 1% high and 2% for 50 bond lengths, and 1% high and 13% for 53 coordination numbers. No formation energy or thermal conductivity was compared.", "properties": {"density": {"bar": "met", "least_change_taken_as_resolved": "12%"}, "Young's modulus": {"bar": "missed, with an error in a change of 21% (23% among films), against a bar of 11% and 64% for predicting no change", "least_change_taken_as_resolved": "26%"}, "refractive index": {"bar": "missed, with an error in a change of 4.1% among films, against a bar of 3.5% and 19% for predicting no change", "least_change_taken_as_resolved": "7%"}, "dielectric constant κ": {"bar": "missed, with an error in a change of 37% (45% among films), against a bar of 15% and 90% for predicting no change", "least_change_taken_as_resolved": "57%"}, "mean bond length": {"bar": "missed, with an error in a change of 2.7% among films, against a bar of 2% and 22% for predicting no change", "least_change_taken_as_resolved": "4%"}, "mean coordination number": {"bar": "missed, with an error in a change of 13% (15% among films), against a bar of 10% and 69% for predicting no change", "least_change_taken_as_resolved": "17%"}}}, "atoms_in_the_cell": {"In": 6, "O": 54, "W": 4, "Zn": 33}, "density_g_per_cm3": 6.268, "youngs_modulus_gpa": 100.363, "mean_coordination": 4.558, "mean_bond_length_angstrom": 2.0, "formation_energy_ev_per_atom": -1.723, "bulk_modulus_gpa": 114.13, "shear_modulus_gpa": 37.077, "failures": [], "structure_from_the_learned_potential": {"cubic_cell_side_angstrom": 10.594, "positions_angstrom": {"In": [[3.149, 4.324, 7.738], [2.245, 8.072, 2.613], [0.19, 8.718, 7.323], [9.487, 3.617, 0.77], [2.537, 1.137, 7.714], [5.243, 7.853, 0.673]], "O": [[3.325, 3.813, 9.816], [9.757, 0.21, 4.348], [2.073, 9.579, 1.204], [2.62, 1.624, 1.63], [6.642, 9.428, 4.333], [9.837, 2.685, 5.807], [5.531, 1.942, 1.068], [6.585, 8.567, 7.934], [1.013, 1.212, 9.545], [1.408, 3.046, 7.4], [1.592, 8.916, 8.934], [4.032, 2.585, 6.813], [7.346, 7.584, 0.301], [6.943, 3.658, 6.483], [7.593, 0.268, 1.555], [0.902, 4.048, 0.268], [5.042, 3.944, 3.897], [4.016, 6.172, 7.274], [9.436, 10.413, 7.785], [4.246, 8.446, 9.541], [0.214, 4.522, 3.869], [8.862, 8.018, 2.854], [3.837, 0.755, 9.322], [10.446, 2.096, 1.953], [4.67, 1.025, 3.941], [7.46, 2.018, 3.617], [7.473, 6.024, 7.882], [9.425, 5.655, 1.643], [9.048, 8.361, 6.08], [1.836, 5.762, 8.988], [1.256, 0.062, 6.428], [4.828, 9.239, 2.171], [2.323, 9.753, 3.916], [1.92, 7.794, 6.496], [2.4, 4.639, 5.602], [4.0, 6.127, 0.309], [6.942, 0.856, 6.491], [6.526, 2.748, 9.132], [7.43, 3.859, 1.14], [6.216, 6.698, 5.376], [6.576, 0.071, 9.657], [1.462, 6.803, 0.873], [10.502, 5.237, 6.545], [8.747, 1.782, 10.33], [0.691, 7.124, 3.741], [1.767, 2.392, 4.501], [8.622, 5.778, 4.468], [9.47, 4.145, 9.17], [3.638, 7.028, 3.8], [9.87, 7.481, 8.905], [4.129, 10.207, 6.777], [2.733, 4.553, 2.005], [10.014, 9.691, 0.452], [5.865, 6.471, 2.301]], "W": [[6.93, 1.563, 10.493], [9.707, 6.445, 3.242], [0.632, 3.949, 5.533], [2.411, 5.253, 0.272]], "Zn": [[8.974, 1.189, 2.796], [7.76, 9.765, 7.063], [8.131, 6.672, 6.152], [0.501, 3.008, 9.119], [0.495, 8.198, 10.412], [0.957, 0.666, 0.957], [4.291, 5.408, 2.839], [10.037, 0.872, 6.32], [6.159, 0.138, 2.861], [8.574, 9.28, 4.421], [3.779, 2.595, 4.761], [2.891, 9.813, 10.095], [8.331, 9.091, 1.133], [6.269, 3.104, 2.608], [3.483, 0.141, 2.57], [5.473, 0.038, 5.432], [5.821, 2.21, 7.356], [7.862, 2.333, 5.407], [2.753, 9.364, 5.75], [2.856, 7.46, 8.373], [5.124, 9.829, 8.452], [6.101, 4.828, 5.232], [7.314, 5.78, 1.257], [5.738, 6.941, 7.302], [3.694, 2.142, 0.123], [9.866, 0.298, 9.552], [10.48, 5.702, 8.517], [7.93, 7.535, 9.041], [5.63, 7.806, 3.805], [2.917, 6.496, 5.504], [7.806, 4.157, 8.188], [1.566, 3.023, 2.565], [1.09, 0.562, 4.348]]}}, "structure_relaxed_by_dft": {"cubic_cell_side_angstrom": 10.561, "positions_angstrom": {"In": [[3.121, 4.304, 7.693], [2.212, 8.025, 2.599], [0.197, 8.711, 7.29], [9.46, 3.591, 0.76], [2.519, 1.109, 7.687], [5.235, 7.821, 0.67]], "O": [[3.315, 3.8, 9.759], [9.728, 0.205, 4.335], [2.095, 9.524, 1.186], [2.615, 1.602, 1.624], [6.653, 9.409, 4.341], [9.771, 2.689, 5.772], [5.489, 1.918, 1.078], [6.576, 8.555, 7.899], [1.034, 1.205, 9.498], [1.371, 3.032, 7.336], [1.597, 8.913, 8.898], [3.989, 2.552, 6.798], [7.329, 7.563, 0.304], [6.895, 3.657, 6.473], [7.586, 0.285, 1.534], [0.906, 4.009, 0.269], [5.009, 3.93, 3.904], [4.002, 6.137, 7.248], [9.395, 10.384, 7.757], [4.254, 8.402, 9.492], [0.176, 4.528, 3.833], [8.86, 7.949, 2.834], [3.849, 0.755, 9.273], [10.426, 2.08, 1.955], [4.639, 1.008, 3.941], [7.404, 1.992, 3.605], [7.434, 6.009, 7.887], [9.37, 5.603, 1.628], [9.04, 8.321, 6.056], [1.816, 5.743, 8.951], [1.241, 0.056, 6.392], [4.875, 9.234, 2.15], [2.307, 9.714, 3.875], [1.907, 7.764, 6.474], [2.386, 4.622, 5.571], [3.996, 6.105, 0.294], [6.902, 0.862, 6.493], [6.496, 2.747, 9.123], [7.394, 3.794, 1.121], [6.179, 6.709, 5.376], [6.567, 0.074, 9.615], [1.437, 6.766, 0.868], [10.458, 5.244, 6.514], [8.736, 1.781, 10.288], [0.693, 7.095, 3.753], [1.735, 2.395, 4.489], [8.545, 5.742, 4.461], [9.437, 4.139, 9.141], [3.634, 7.04, 3.783], [9.845, 7.488, 8.876], [4.1, 10.15, 6.757], [2.727, 4.539, 1.997], [10.012, 9.679, 0.477], [5.849, 6.439, 2.294]], "W": [[6.916, 1.554, 10.482], [9.694, 6.352, 3.25], [0.612, 3.938, 5.516], [2.405, 5.229, 0.255]], "Zn": [[8.95, 1.202, 2.8], [7.739, 9.729, 6.982], [8.098, 6.643, 6.154], [0.491, 2.993, 9.073], [0.51, 8.177, 10.378], [0.953, 0.64, 0.962], [4.266, 5.399, 2.854], [10.001, 0.887, 6.297], [6.18, 0.174, 2.883], [8.591, 9.206, 4.374], [3.749, 2.58, 4.748], [2.919, 9.782, 10.057], [8.329, 9.049, 1.15], [6.205, 3.091, 2.6], [3.503, 0.121, 2.538], [5.449, 0.03, 5.428], [5.777, 2.209, 7.361], [7.798, 2.333, 5.393], [2.745, 9.321, 5.697], [2.847, 7.444, 8.333], [5.127, 9.811, 8.422], [6.071, 4.84, 5.226], [7.296, 5.737, 1.254], [5.704, 6.938, 7.302], [3.685, 2.134, 0.118], [9.835, 0.297, 9.518], [10.422, 5.699, 8.499], [7.909, 7.545, 9.016], [5.638, 7.802, 3.785], [2.908, 6.478, 5.476], [7.749, 4.139, 8.196], [1.567, 3.018, 2.547], [1.089, 0.563, 4.306]]}}, "run_times": ["melt and quench on the learned potential PET-MAD-S 1.6 (with VASP's single points, to correct its pressure), 6 runs (96 to 103 atoms): 2,171 to 6,039 s each on 16 vCPUs (AMD EPYC, Intel Xeon).", "r²SCAN+rVV10 relaxation in VASP, 6 runs (96 to 103 atoms): 1,568 to 6,016 s each on 16 vCPUs (AMD EPYC, Intel Xeon).", "r²SCAN response to a field in VASP, 4 runs (99 to 103 atoms): 3,349 to 4,138 s each on 16 vCPUs (AMD EPYC).", "r²SCAN+rVV10 force constants in VASP, 4 runs (99 to 103 atoms): 1,744 to 5,607 s each on 16 vCPUs (AMD EPYC).", "r²SCAN+rVV10 elastic constants in VASP, 6 runs (96 to 103 atoms): 2,093 to 8,076 s each on 16 vCPUs (AMD EPYC, Intel Xeon).", "HSE06 levels in VASP, 4 runs (99 to 103 atoms): 213 to 490 s each on 16 vCPUs (AMD EPYC, Intel Xeon).", "r²SCAN optical spectrum in VASP, 4 runs (99 to 103 atoms): 1,754 to 2,426 s each on 16 vCPUs (AMD EPYC)."]}